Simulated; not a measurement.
{"formula": "RbCd(NO2)3", "space_group": "R3", "property": "elastic stiffness", "method": {"name": "r²SCAN, from the stresses under strains of about 1% with the atoms relaxed, at 0 K", "program": "dft", "known_error": "In our tests of r²SCAN on semiconductors and insulators without moments, the bulk modulus was typically 6% from the measured one (167 crystals), and the shear modulus 4%, mostly too high (57)."}, "notes": ["The constants are the independent ones, in Voigt's notation, with x along a and y in the plane of a and b.", "The first three moduli are a polycrystal's, as Hill's means of Reuss's and Voigt's bounds, and they give the sound speeds and the Debye temperature. The hydrostatic bulk modulus is a single crystal's, in the limit of zero pressure. The minimum conductivity is Cahill's estimate of what vibrations alone would carry in the same solid fully disordered, at high temperature, and isn't the crystal's.", "An elastically stable crystal can still have unstable vibrations.", "The remaining notes are on the crystal's structure and ground state.", "The gap in r²SCAN is typically 20 to 30% too narrow, by our tests."], "caution": "The crystal's structure or ground state is in some doubt; see the notes after the results.", "structure": {"cell": {"a": 7.627, "c": 9.189}, "sites": [["Rb", "3a", 0, 0, 0], ["Cd", "3a", 0, 0, 0.4649], ["N", "9b", 0.1719, 0.3877, 0.3082], ["O", "9b", 0.0032, 0.2339, 0.2833], ["O", "9b", 0.1091, 0.7329, 0.4137]], "relaxed_in": "r²SCAN", "starting_structure": "a measured one from the Crystallography Open Database"}, "values": {"bulk_modulus_GPa": 35.8, "shear_modulus_GPa": 14.8, "young_modulus_GPa": 39.0, "poisson_ratio": 0.32, "elastically_stable": true, "elastic_constants_GPa": {"C11": 54.2, "C12": 27.1, "C13": 27.4, "C33": 49.8, "C44": 19.8, "C14": 5.1, "C15": -0.4}, "density_g_per_cm3": 3.62, "hydrostatic_bulk_modulus_GPa": 35.8, "bulk_modulus_bounds_GPa": [35.8, 35.8], "shear_modulus_bounds_GPa": [13.9, 15.7], "universal_anisotropy_index": 0.67, "bulk_over_shear_modulus": 2.42, "young_moduli_along_x_y_z_GPa": [33.1, 33.1, 31.3], "linear_compressibilities_along_x_y_z_per_TPa": [8.79, 8.79, 10.4], "longitudinal_sound_speed_km_per_s": 3.92, "transverse_sound_speed_km_per_s": 2.02, "mean_sound_speed_km_per_s": 2.26, "debye_temperature_K": 279, "minimum_lattice_thermal_conductivity_W_per_m_K": 0.76}, "ground_state": {"method": "r²SCAN", "program": "dft", "energy_above_hull_meV_per_atom": 98, "magnetic_order": "none"}, "notes_on_the_results": {"notes": ["The remaining notes are on the crystal's structure and ground state.", "Learned potentials relaxed some other structures of this formula and put them higher, and DFT didn't calculate them, so one may still be lower."]}, "run_times": {"this_property": ["r²SCAN relaxation in a fixed cell for the elastic constants, 5 runs (11 atoms, 128 k-points): from 9 s (4 steps) to 24 s (6 steps) on 16 vCPUs (AMD EPYC), summing to 99 s."]}}